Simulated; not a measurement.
{"molecule": "Mo(C2H4)", "what": "The cross section and rate for the ionisation of (ethylene)molybdenum by electrons, with its polarisability, in the gas", "formula": "C2H4Mo", "ligands": {"C2H4": "ethylene"}, "about": "Each species is calculated as one molecule in vacuum, in its lowest form found. Molecules are chosen to fill series, and some have never been made.", "series": ["The ions of M(C2H4), in the gas", "The ions of MoL (L neutral), in the gas", "The ions of Mo(C2H4)(CO)ₙ, in the gas"], "method": {"structure": "The lowest form found of the neutral, a quintet, from starts that the learned potential OrbMol-v2 proposed. It was relaxed in ωB97X-D3(BJ), in PySCF.", "cross_section": "The binary-encounter-Bethe (BEB) model of Kim and Rudd (Phys. Rev. A 50, 3954), a formula with no fitted constant, on the binding and kinetic energies of Hartree–Fock orbitals from PySCF 2.15.1. Those are in def2-TZVP. The level with the largest share (84%) of the orbital that ωB97X-D3(BJ)'s ion lacks is moved to ωB97M-V's vertical ionisation energy, as is any that lies above that, and the others keep Hartree–Fock's energies, which are often too deep. The rates depend strongly on those levels, so they're rougher than the peak. It's the total over all the ions that a collision gives, but leaves out excitation followed by autoionisation. Orbitals of like energies are listed together. Atoms beyond Ne have that basis uncontracted, and SBKJC core potentials, after Huo and Kim (Chem. Phys. Lett. 319, 576). Ionisation from those cores is left out.", "on_G₀W₀'s_levels": "The same sum, on ωB97X-D3(BJ)'s orbitals in that basis, with their binding energies from PySCF's G₀W₀ (density-fitted, by analytic continuation), and with no level moved. Each estimates a band of the photoelectron spectrum, without spin–orbit coupling, though beyond about 20 eV a real band often breaks up into satellites. Levels that DFT puts deeper than 40 eV only keep DFT's energies, and are marked so. A level's make-up is Löwdin's, in the free atoms' orbitals. Each spin has levels of its own, which only roughly stand for the ion's multiplets.", "dipole_and_polarisability": "ωB97M-V without its VV10 term, in PySCF, with all electrons in x2c-TZVPPall and diffuse functions. The polarisability is the electronic part alone, from the dipole in small static fields."}, "checks_against_measurements": ["On 1 measured peak cross section of a transition metal's compound, BEB on Hartree–Fock's levels is off by 0.30 Å² (2.0%), but that is too few to judge. BEB on G₀W₀'s levels is off by 9.7%.", "The rates, and the cross sections away from the peak, aren't checked.", "On 23 measured first photoelectron bands of transition metals' compounds (mostly closed shells), G₀W₀ is off by a mean of 0.25 eV (2.6%) and at most 0.7 eV, which passes the limit of 5% that was set beforehand. Their deeper levels aren't checked.", "On 16 measured polarisabilities (of hydrides, halides, three metallocenes and OsO4), ωB97M-V is off by a mean of 0.31 Å³ (3.6%), which passes the limit of 6% that was set beforehand, as do its trends. It had no case like this one, so this counts as unchecked."], "vertical_ionisation_energy_eV": {"ωB97M-V": 6.78, "PBE0-D3(BJ)": 7.04, "r²SCAN-D4": 7.23, "B2GP-PLYP-D3(BJ)": 6.92, "CCSD(T)": 7.02}, "Hartree–Fock_orbitals_[binding_eV,kinetic_eV,electrons]": [[7.4, 26.5, 1, "moved to the ionisation energy"], [7.7, 35.2, 1], [9.1, 45.7, 2], [9.4, 51.1, 2], [9.7, 41.3, 1], [11.0, 31.2, 1], [12.8, 27.8, 2], [14.8, 32.2, 2], [16.1, 24.3, 2], [20.5, 32.7, 1], [21.3, 34.2, 1], [26.1, 37.2, 1], [26.8, 38.6, 1], [44.2, 50.9, 2], [45.2, 49.2, 1], [51.7, 48.9, 3], [76.5, 33.0, 1], [81.9, 32.1, 1], [304.2, 435.9, 4]], "BEB_cross_section_Å²": {"8 eV": 0.265, "10 eV": 1.07, "12 eV": 2.27, "15 eV": 4.04, "20 eV": 6.69, "30 eV": 9.91, "50 eV": 12.1, "70 eV": 12.3, "100 eV": 11.7, "200 eV": 9.06, "500 eV": 5.24, "1000 eV": 3.16}, "its_peak": {"eV": 64, "Å²": 12.3}, "BEB_rate_coefficient_for_Maxwellian_electrons_m³_per_s": {"kT = 2 eV": {"value": 1.3e-15, "with_the_methods'_highest_and_lowest_ionisation_energies": [1.1e-15, 1.3e-15]}, "kT = 3 eV": {"value": 6.5e-15, "with_the_methods'_highest_and_lowest_ionisation_energies": [6e-15, 6.5e-15]}, "kT = 5 eV": {"value": 2.9e-14, "with_the_methods'_highest_and_lowest_ionisation_energies": [2.7e-14, 2.9e-14]}, "kT = 10 eV": {"value": 1.1e-13, "with_the_methods'_highest_and_lowest_ionisation_energies": [1.1e-13, 1.1e-13]}}, "on_G₀W₀'s_levels": {"G₀W₀_levels_[binding_eV,kinetic_eV,electrons,make-up]": [[7.0, 33.7, 1, "55% Mo 4d, 37% Mo 5s"], [7.2, 39.0, 1, "47% Mo 4d, 46% C 2p"], [7.6, 49.4, 3, "93% Mo 4d"], [8.2, 43.1, 1, "66% Mo 4d, 29% C 2p"], [9.6, 31.9, 2, "83% C 2p"], [12.1, 28.2, 2, "50% C 2p, 46% H 1s"], [13.6, 32.7, 2, "66% C 2p, 23% H 1s"], [14.8, 24.7, 2, "64% C 2p, 29% H 1s"], [18.5, 34.4, 2, "36% C 2s, 36% H 1s"], [22.7, 38.7, 2, "61% C 2s, 23% H 1s"], [41.7, 50.1, 3, "99% Mo 4p", "DFT's"], [44.6, 49.5, 3, "99% Mo 4p", "DFT's"], [69.0, 33.1, 1, "98% Mo 4s", "DFT's"], [71.4, 32.8, 1, "98% Mo 4s", "DFT's"], [278.4, 435.5, 4, "99% C 1s", "DFT's"]], "BEB_cross_section_Å²": {"8 eV": 0.361, "10 eV": 1.71, "12 eV": 3.18, "15 eV": 5.33, "20 eV": 8.37, "30 eV": 11.9, "50 eV": 14.2, "70 eV": 14.3, "100 eV": 13.5, "200 eV": 10.3, "500 eV": 5.93, "1000 eV": 3.56}, "its_peak": {"eV": 62, "Å²": 14.4}, "BEB_rate_coefficient_for_Maxwellian_electrons_m³_per_s": {"kT = 2 eV": 1.8e-15, "kT = 3 eV": 8.9e-15, "kT = 5 eV": 3.8e-14, "kT = 10 eV": 1.4e-13}, "agreement": "Its first level, at 7.00 eV, is 3% above ωB97M-V's vertical ionisation energy without its spin–orbit shift. Its peak is 17% above that on Hartree–Fock's levels, and its rate at kT = 3 eV is 37% above theirs."}, "in_ωB97M-V": {"dipole_moment_D": 2.96, "mean_polarisability_Å³": 12.8}, "atoms_in_ωB97X-D3(BJ)_Å": "Mo 0.000 0.000 0.000; C -1.016 1.207 1.390; C -1.881 0.119 0.934; H -1.239 2.222 1.059; H -0.634 1.176 2.410; H -2.718 0.360 0.279; H -2.114 -0.687 1.630", "run_times": ["ωB97X-D3(BJ) relaxations of a neutral species, with its vibrations, and its single points in four functionals and with spin–orbit coupling, and its ions at that structure, its Hartree–Fock orbitals and its dipole in small fields, in PySCF (7 atoms): 826 s on 4 vCPUs (Intel Xeon).", "ωB97X-D3(BJ) single points of a neutral and its cation, with the neutral's Hartree–Fock orbitals and G0W0 levels, in PySCF (7 atoms): 44 s on 4 vCPUs (Intel Xeon)."]}